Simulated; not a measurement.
{"material": "amorphous In₈₂Si₁₈ oxide", "family": "amorphous oxide semiconductors", "design": {"base": "In", "second": "Si", "second_percent": 18, "third": null, "third_percent": 0, "fourth": null, "fourth_percent": 0}, "nominal_atomic_percent": {"In": 31.66, "O": 61.39, "Si": 6.95}, "method": "One cell of this glass, which learned potentials quenched from the melt and DFT then relaxed. One cell's values scatter about the glass's. Springs kept the hot anions from pairing. So fast a quench leaves more disorder than a real glass has, and the composition may really crystallise or unmix. VASP then calculated the cells in r²SCAN+rVV10 at one k-point, without spin. A cell counts as relaxed if no force is over 0.15 eV/Å. A learned potential proposes how the ions follow a strain or a field, and directions in which it slides are pinned. That can leave one cell's modulus a fifth too high. The moduli are Voigt's averages, an upper bound. Neighbours are counted within 1.32 times the cation's usual distance to its three nearest anions, and their means are over the cations. The mean bond length averages each kind of bond's median. The formation energy is from the elements' crystals and molecules, whose runs had their own cutoff and k-meshes, with no correction. The electrons' responses are plain r²SCAN's. The spectrum is of independent electrons on a finer mesh, with the empty bands raised by HSE06's shift. Tauc's line is fitted where α is 30,000 to 200,000 per cm, and no gap is given where it ends well below the cells' lowest transitions. The index is at 633 nm, from ε∞ in a finite field, with that spectrum's dispersion.", "check_against_measurements": {"summary": "Against measurements on dense films and bulk glasses of oxides and oxynitrides, this method's mean error, and its root-mean-square error in a change, were: density 1% low and 5% (45 cases); Young's modulus 18% low and 21% (29 cases); index 1% high and 3% (34 cases); dielectric constant κ 3% low and 37% (76 cases); Tauc gap 13% low and 23% (31 cases, and 1 with no value). Over amorphous materials of all sorts, they were 1% high and 2% for 50 bond lengths, and 1% high and 13% for 53 coordination numbers. No formation energy or thermal conductivity was compared.", "properties": {"density": {"bar": "met", "least_change_taken_as_resolved": "12%"}, "Young's modulus": {"bar": "missed, with an error in a change of 21% (23% among films), against a bar of 11% and 64% for predicting no change", "least_change_taken_as_resolved": "26%"}, "refractive index": {"bar": "missed, with an error in a change of 4.1% among films, against a bar of 3.5% and 19% for predicting no change", "least_change_taken_as_resolved": "7%"}, "dielectric constant κ": {"bar": "missed, with an error in a change of 37% (45% among films), against a bar of 15% and 90% for predicting no change", "least_change_taken_as_resolved": "57%"}, "mean bond length": {"bar": "missed, with an error in a change of 2.7% among films, against a bar of 2% and 22% for predicting no change", "least_change_taken_as_resolved": "4%"}, "mean coordination number": {"bar": "missed, with an error in a change of 13% (15% among films), against a bar of 10% and 69% for predicting no change", "least_change_taken_as_resolved": "17%"}}}, "atoms_in_the_cell": {"In": 32, "O": 62, "Si": 7}, "density_g_per_cm3": 6.015, "youngs_modulus_gpa": 95.515, "mean_coordination": 5.282, "mean_bond_length_angstrom": 2.081, "formation_energy_ev_per_atom": -2.029, "bulk_modulus_gpa": 110.603, "shear_modulus_gpa": 35.218, "failures": [], "structure_from_the_learned_potential": {"cubic_cell_side_angstrom": 11.049, "positions_angstrom": {"In": [[7.62, 2.441, 7.536], [0.49, 7.568, 2.494], [7.725, 4.962, 10.2], [2.325, 2.818, 10.998], [0.959, 4.628, 4.858], [2.354, 1.158, 5.516], [10.202, 1.753, 4.801], [9.095, 10.038, 2.61], [6.018, 8.892, 3.781], [8.899, 8.079, 8.263], [7.676, 10.698, 6.049], [3.314, 6.931, 5.321], [4.223, 1.575, 2.868], [0.317, 5.96, 10.395], [4.85, 4.004, 5.297], [10.328, 4.003, 2.027], [2.702, 9.666, 3.614], [4.857, 3.795, 8.716], [5.754, 6.731, 7.672], [6.315, 1.752, 10.991], [3.239, 0.336, 9.371], [10.767, 8.74, 5.543], [0.771, 0.805, 1.896], [6.471, 10.088, 9.12], [1.388, 9.517, 0.012], [2.802, 4.958, 2.23], [8.82, 6.554, 4.179], [9.368, 5.214, 7.048], [10.265, 2.74, 9.871], [0.267, 10.697, 7.752], [3.376, 6.759, 10.592], [6.115, 6.441, 1.739]], "O": [[7.81, 5.938, 8.315], [8.533, 9.836, 9.63], [9.764, 7.462, 10.21], [3.279, 3.018, 1.785], [10.205, 0.777, 9.128], [4.14, 2.082, 4.884], [4.234, 2.187, 9.986], [6.987, 7.019, 3.519], [6.02, 3.582, 6.988], [9.641, 6.595, 1.705], [0.418, 0.161, 5.735], [6.79, 3.189, 9.57], [9.167, 7.22, 6.225], [0.485, 8.327, 7.434], [3.029, 4.97, 4.336], [4.106, 8.159, 3.828], [3.199, 3.843, 7.476], [5.56, 10.763, 10.895], [9.435, 9.799, 6.908], [4.557, 10.406, 8.113], [8.482, 3.432, 2.733], [7.588, 10.197, 4.0], [2.035, 6.862, 9.035], [2.245, 0.648, 0.224], [4.13, 6.271, 1.405], [3.161, 10.255, 5.75], [7.023, 0.539, 7.856], [5.818, 8.624, 1.585], [6.703, 4.447, 1.057], [1.455, 8.073, 4.417], [8.387, 1.185, 10.887], [6.84, 8.422, 8.055], [9.757, 4.532, 10.883], [1.171, 3.198, 9.135], [5.744, 9.759, 5.796], [5.119, 5.968, 5.899], [8.465, 8.927, 1.118], [7.449, 6.795, 0.118], [0.261, 2.556, 0.756], [10.924, 5.882, 8.278], [0.326, 2.969, 3.641], [4.016, 8.088, 7.019], [10.483, 10.593, 0.378], [2.253, 1.335, 7.693], [1.19, 9.627, 2.116], [6.208, 2.026, 1.997], [0.779, 5.46, 2.78], [3.655, 8.983, 0.022], [9.901, 8.356, 3.7], [2.264, 0.701, 3.448], [4.359, 10.592, 2.236], [1.658, 10.047, 9.107], [2.075, 4.931, 0.097], [9.86, 4.933, 5.015], [4.949, 5.799, 9.407], [5.978, 4.148, 3.541], [10.134, 0.607, 3.069], [9.309, 3.433, 8.124], [1.285, 7.456, 0.514], [8.445, 1.609, 5.757], [1.615, 6.141, 6.366], [0.981, 3.032, 6.317]], "Si": [[9.354, 11.038, 10.335], [8.864, 7.502, 0.551], [4.36, 9.637, 6.671], [1.878, 2.958, 7.691], [4.818, 9.695, 0.937], [6.906, 3.51, 2.406], [1.107, 6.844, 7.733]]}}, "structure_relaxed_by_dft": {"cubic_cell_side_angstrom": 11.032, "positions_angstrom": {"In": [[7.529, 2.447, 7.535], [0.551, 7.573, 2.506], [7.667, 4.959, 10.166], [2.299, 2.813, 10.982], [0.982, 4.56, 4.82], [2.226, 1.111, 5.512], [9.538, 2.372, 4.312], [9.216, 10.025, 2.61], [6.073, 8.885, 3.783], [8.89, 8.036, 8.226], [7.744, 10.715, 5.989], [3.32, 6.933, 5.276], [4.2, 1.596, 2.914], [0.353, 5.967, 10.318], [4.797, 3.983, 5.338], [10.351, 4.215, 1.843], [2.745, 9.674, 3.599], [4.802, 3.815, 8.757], [5.733, 6.705, 7.65], [6.267, 1.761, 10.998], [3.227, 0.304, 9.368], [10.861, 8.807, 5.515], [0.711, 0.984, 2.022], [6.492, 10.085, 9.099], [1.352, 9.603, 0.112], [2.831, 4.966, 2.222], [8.828, 6.524, 4.201], [9.326, 5.136, 7.037], [10.228, 2.719, 9.822], [0.256, 10.6, 7.801], [3.359, 6.817, 10.571], [6.117, 6.483, 1.726]], "O": [[7.784, 5.884, 8.278], [8.522, 9.793, 9.696], [9.773, 7.417, 10.185], [3.314, 3.028, 1.763], [10.226, 0.724, 9.177], [4.057, 2.091, 4.917], [4.199, 2.176, 9.99], [7.004, 6.984, 3.516], [5.957, 3.618, 7.03], [9.65, 6.439, 1.69], [0.558, 10.837, 5.791], [6.74, 3.188, 9.58], [9.192, 7.111, 6.199], [0.437, 8.244, 7.451], [3.05, 4.937, 4.315], [4.164, 8.15, 3.786], [3.184, 3.85, 7.476], [5.547, 10.771, 10.87], [9.386, 9.729, 6.915], [4.582, 10.411, 8.092], [8.512, 3.381, 2.679], [7.65, 10.177, 3.957], [2.051, 6.752, 8.973], [2.198, 0.665, 0.253], [4.144, 6.269, 1.372], [3.33, 10.31, 5.644], [7.105, 0.511, 7.833], [5.867, 8.649, 1.567], [6.71, 4.456, 1.115], [1.551, 8.05, 4.408], [8.342, 1.225, 10.855], [6.822, 8.342, 8.167], [9.712, 4.543, 10.773], [1.152, 3.204, 9.106], [5.862, 9.658, 5.837], [5.102, 5.963, 5.875], [8.55, 8.799, 1.225], [7.446, 6.778, 0.106], [0.231, 2.605, 0.713], [10.908, 5.787, 8.231], [0.273, 3.035, 3.449], [4.001, 8.097, 6.988], [10.396, 10.641, 0.51], [2.24, 1.313, 7.711], [1.126, 9.65, 2.2], [6.192, 2.023, 2.024], [0.83, 5.514, 2.818], [3.655, 8.996, 0.048], [9.945, 8.281, 3.714], [2.248, 0.738, 3.437], [4.366, 10.604, 2.24], [1.659, 9.97, 9.158], [2.036, 4.93, 0.135], [9.756, 4.725, 4.98], [4.941, 5.818, 9.426], [6.069, 4.084, 3.664], [10.075, 0.677, 3.207], [9.291, 3.337, 8.058], [1.287, 7.493, 0.498], [8.219, 1.72, 5.654], [1.583, 6.095, 6.29], [1.032, 2.978, 6.255]], "Si": [[9.313, 11.029, 10.373], [8.887, 7.417, 0.551], [4.425, 9.633, 6.641], [1.877, 2.936, 7.67], [4.835, 9.709, 0.942], [6.883, 3.494, 2.434], [1.091, 6.767, 7.681]]}}, "run_times": ["melt and quench on the learned potential PET-MAD-S 1.6 (with VASP's single points, to correct its pressure), 6 runs (101 atoms): 2,678 to 6,626 s each on 16 vCPUs (AMD EPYC, Intel Xeon).", "r²SCAN+rVV10 relaxation in VASP, 6 runs (101 atoms): 491 to 3,277 s each on 16 vCPUs (AMD EPYC, Intel Xeon).", "r²SCAN response to a field in VASP, 4 runs (101 atoms): 1,191 to 1,776 s each on 16 vCPUs (AMD EPYC, Intel Xeon).", "r²SCAN+rVV10 force constants in VASP, 4 runs (101 atoms): 864 to 1,599 s each on 16 vCPUs (AMD EPYC).", "r²SCAN+rVV10 elastic constants in VASP, 5 runs (101 atoms): 1,126 to 2,559 s each on 16 vCPUs (AMD EPYC, Intel Xeon).", "HSE06 levels in VASP, 4 runs (101 atoms): 245 to 344 s each on 16 vCPUs (AMD EPYC, Intel Xeon).", "r²SCAN optical spectrum in VASP, 4 runs (101 atoms): 1,182 to 1,493 s each on 16 vCPUs (AMD EPYC).", "r²SCAN+rVV10 elastic constants in VASP, with no result: 1,552 s on 16 vCPUs (AMD EPYC)."]}